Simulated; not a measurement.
{"formula": "LaY2NpO8", "space_group": "P2/m", "property": "Mössbauer parameters", "of": {"nucleus": "237Np"}, "method": {"name": "r²SCAN", "program": "dft", "known_error": "In our tests its isomer shifts missed 6 measured ones by 6 mm/s on average, of a range of 92."}, "notes": ["The parameters are for atoms at rest. They are calculated with harder PAW data than usual. Velocities are for the γ ray of 59.54 keV. The coupling is eQVzz, for the ground level's tabulated quadrupole moment Q of +3886 mb (Stone, IAEA, INDC(NDS)-0833, 2021).", "The isomer shift is against NpAl₂, from the density at the nucleus by a straight line that is fitted to the measured shifts of 6 sites. So few sites, of which only one is in a metal, make the known error itself unsure. The one of Np(VI) was missed by 16 mm/s when it was left out of the fit. We haven't compared this nucleus's calculated couplings with measured ones.", "Spin–orbit coupling is left out, which can move the gradients at and beside Np. In our tests it moved some heavy elements' by next to nothing, and Bi's in Bi₂Se₃ by over half.", "The remaining notes are on the crystal's structure and ground state.", "The ground state's two gaps alone don't show whether spin–orbit coupling has inverted the bands.", "Where empty 5f levels set the gap, that in r²SCAN can be far narrower than a hybrid functional's, and we haven't tested it against measurement."], "values": {"sites": {"Np": {"isomer_shift_mm_per_s": -68, "quadrupole_coupling_mm_per_s": null}}}, "structure": {"cell": {"a": 3.926, "b": 7.501, "c": 5.4, "beta": 93.85}, "sites": [["La", "1a", 0, 0, 0], ["Y", "2l", 0.5, 0.245, 0.5], ["Np", "1b", 0, 0.5, 0], ["O", "2m", 0.4911, 0, 0.7372], ["O", "2n", 0.4562, 0.5, 0.2244], ["O", "4o", 0.0265, 0.2868, 0.7597]], "relaxed_in": "r²SCAN", "starting_structure": "a calculated one from the Alexandria database"}, "ground_state": {"method": "r²SCAN", "program": "dft", "energy_above_hull_meV_per_atom": 64, "magnetic_order": "none"}, "notes_on_the_results": {"notes": ["At Np the calculation gives a quadrupole coupling eQVzz of +80.24 mm/s, from Vzz = +41.0 at 70° to its shortest bond (to O) and η = 0.51, with Vzz in 10²¹ V/m².", "No quadrupole coupling is given as a value, since the f shell may be partly filled, and this calculation can't be relied on for which of its orbitals are filled."]}, "run_times": {"this_property": ["r²SCAN single point with electric field gradients (12 atoms, 240 k-points, 800 eV cutoff): 66 s on 4 vCPUs (Intel Xeon)."]}}